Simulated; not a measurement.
{"formula": "Ag2ZnSnTe3S", "space_group": "Cm", "property": "dielectric response", "method": {"name": "r²SCAN perturbation theory for the field, and r²SCAN+rVV10 finite displacements for the vibrations, at 0 K", "program": "dft", "known_error": "In our tests against measurements, in r²SCAN, electronic permittivities were typically 5% off (81 crystals)."}, "notes": ["HSE06, or a U, can also open a gap in a crystal that is really a metal, and an insulator's response then doesn't apply to it.", "The remaining notes are on the crystal's structure and ground state.", "The ground state's two gaps alone don't show whether spin–orbit coupling has inverted the bands.", "r²SCAN+rVV10 puts Cu's and Ag's filled d levels too high, so such a compound's gap is typically 0.6 to 1.1 eV too narrow, and can close."], "structure": {"cell": {"a": 8.418, "b": 8.656, "c": 7.628, "beta": 123.26}, "sites": [["Ag", "4b", 0, 0.2216, 0], ["Zn", "2a", 0.4659, 0, 0.4602], ["Sn", "2a", 0.9992, 0, 0.4731], ["Te", "2a", 0.6027, 0, 0.2151], ["Te", "4b", 0.1098, 0.262, 0.721], ["S", "2a", 0.1317, 0, 0.2521]], "relaxed_in": "r²SCAN+rVV10", "starting_structure": "a calculated one from the Open Quantum Materials Database"}, "values": {"static_permittivity": null, "electronic_permittivity": null, "ionic_permittivity": null, "refractive_index": null, "principal_refractive_indices": null, "birefringence": null, "reflectance_below_the_gap": null, "electronic_polarisability_Å3_per_formula_unit": null, "static_permittivity_tensor": null, "electronic_permittivity_tensor": null, "born_charges_e": null, "infrared_active_frequencies_cm-1": null, "permittivity_that_each_adds": null, "other_optical_frequencies_cm-1": null, "highest_polar_longitudinal_frequency_cm-1": null}, "ground_state": {"method": "r²SCAN+rVV10", "program": "dft", "energy_above_hull_meV_per_atom": 100, "magnetic_order": "none"}, "notes_on_the_results": {"notes": ["No permittivity is given. In r²SCAN+rVV10 the crystal has no gap, so it screens a steady field completely.", "The crystal has no gap in r²SCAN+rVV10, and a separate run found one of 0.46 eV in HSE06. Band gap in HSE06, with spin–orbit coupling: 0.36 eV, against 0.46 eV without it."]}}